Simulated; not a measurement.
{"formula": "RbCdSnBr5", "space_group": "C2/c", "property": "electric field gradients and quadrupole couplings", "method": {"name": "r²SCAN+rVV10", "program": "dft", "known_error": "In our tests on 74 crystals, 83 quadrupole couplings of various elements lay typically 10% from the measured ones, and within 25% four times in five, though small ones can be far off."}, "notes": ["The gradients are for atoms at rest. Vzz is the tensor's principal value of largest size. A coupling is the size of eQVzz/h, for the isotope's tabulated quadrupole moment Q (Stone, IAEA, INDC(NDS)-0833, 2021). A site's number counts its element's sites in the structure's order.", "Spin–orbit coupling is left out, which can move the gradients at and beside Sn. In our tests it moved some heavy elements' by next to nothing, and Bi's in Bi₂Se₃ by over half.", "The remaining notes are on the crystal's structure and ground state.", "The gap of a halide in r²SCAN+rVV10 is typically 25 to 35% too narrow, by our tests."], "values": {"sites": {"Rb": {"Vzz_1e21_V_per_m2": 3.68, "asymmetry": 0.08, "isotope": "87Rb", "quadrupole_coupling_size_MHz": 11.9, "highest_NQR_line_MHz": 5.95}, "Cd": {"Vzz_1e21_V_per_m2": -4.19, "asymmetry": 0.51}, "Sn": {"Vzz_1e21_V_per_m2": -8.7, "asymmetry": 0.08}, "Br1": {"Vzz_1e21_V_per_m2": 17.2, "asymmetry": 0.6, "Vzz_axis": "along c", "isotope": "79Br", "quadrupole_coupling_size_MHz": 128, "highest_NQR_line_MHz": 68.0}, "Br2": {"Vzz_1e21_V_per_m2": 20.8, "asymmetry": 0.57, "Vzz_axis": "at 15° to its shortest bond (to Cd)", "isotope": "79Br", "quadrupole_coupling_size_MHz": 155, "highest_NQR_line_MHz": 81.7}, "Br3": {"Vzz_1e21_V_per_m2": 20.9, "asymmetry": 0.47, "Vzz_axis": "at 14° to its shortest bond (to Cd)", "isotope": "79Br", "quadrupole_coupling_size_MHz": 156, "highest_NQR_line_MHz": 81.0}}}, "structure": {"cell": {"a": 9.521, "b": 12.897, "c": 10.382, "beta": 112.81}, "sites": [["Rb", "4e", 0, 0.3539, 0.25], ["Cd", "4e", 0, 0.6834, 0.25], ["Sn", "4a", 0, 0, 0], ["Br", "4e", 0, 0.0934, 0.25], ["Br", "8f", 0.1269, 0.21, 0.6122], ["Br", "8f", 0.18, 0.4333, 0.9559]], "relaxed_in": "r²SCAN+rVV10", "starting_structure": "a calculated one from the Alexandria database"}, "ground_state": {"method": "r²SCAN+rVV10", "program": "dft", "energy_above_hull_meV_per_atom": 77, "magnetic_order": "none"}, "notes_on_the_results": {"notes": ["By Löwdin's projections, Br1's p orbital along the axis of Vzz holds 1.67 electrons, and the two across it 1.89 each on average; Br2's p orbital along the axis of Vzz holds 1.76 electrons, and the two across it 1.91 each on average; Br3's p orbital along the axis of Vzz holds 1.75 electrons, and the two across it 1.91 each on average. These counts move charge from anions to cations, so they compare only between sites with like neighbours, and to about 0.03 electron. In our tests such counts followed large changes of a gradient, but not always those of about 10%."]}, "run_times": {"this_property": ["r²SCAN+rVV10 single point with electric field gradients (16 atoms, 84 k-points): 20 s on 16 vCPUs (Intel Xeon).", "r²SCAN+rVV10 single point (16 atoms, 84 k-points): 32 s on 16 vCPUs (Intel Xeon).", "Together these used 14 vCPU-minutes."]}}